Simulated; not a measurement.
{"formula": "Cr3W(PO4)6", "space_group": "P1", "property": "piezoelectric response", "method": {"name": "r²SCAN+U (U = 1 eV on Cr and 3 eV on W), from the Berry phases and stresses of strained cells, the Born charges and the vibrations at Γ, at 0 K, with those charges from Berry phases, and with the electronic permittivity in HSE06, in its magnetic order", "program": "dft", "known_error": "In our tests of r²SCAN on three crystals like wurtzite, d₃₃ was 2 to 20% from the measured one, and a soft crystal's coefficients, or those whose electrons' and atoms' parts largely cancel, can be much further off; none of those tests was on a magnet."}, "notes": ["Perturbation theory here doesn't take r²SCAN with spin, so the electronic permittivity, on which k² and g rest in part, is HSE06's. In our tests HSE06's electronic permittivity was 5% below the measured one in MnO, and 7 to 25% below PBEsol+U's in four oxides.", "The coefficients are the independent ones of one domain, in Voigt's notation, with x along a and y in the plane of a and b. e is for a held strain, and d for a free crystal. Both change sign in the inverted crystal.", "The values leave out spin–orbit coupling.", "The remaining notes are on the crystal's structure and ground state.", "r²SCAN+U can choose the wrong magnetic order, or give one to a crystal that really has none.", "With a U, an order of the d orbitals can distort a crystal far more than it really does."], "caution": "The crystal's structure or ground state is in some doubt; see the notes after the results.", "values": {"largest_longitudinal_e_C_per_m2": 0.84, "largest_longitudinal_d_pC_per_N": 8.2, "largest_shear_d_pC_per_N": 14.2, "size_of_hydrostatic_d_pC_per_N": 3.2, "largest_longitudinal_g_mV_m_per_N": 44.6, "largest_thickness_coupling_k2_percent": 3.0, "largest_shear_thickness_coupling_k2_percent": 4.1, "largest_clamped_film_e31f_C_per_m2": 0.85, "largest_harvesting_figure_GPa": null, "e_C_per_m2": {"e11": 0.56, "e12": -0.16, "e13": -0.16, "e14": -0.44, "e15": -0.29, "e16": 0.04, "e21": 0.22, "e22": 0.26, "e23": 0.05, "e24": -0.03, "e25": 0.09, "e26": 0.07, "e31": -0.36, "e32": 0.11, "e33": 0.05, "e34": 0.16, "e35": 0.19, "e36": -0.02}, "d_pC_per_N": {"d11": 5.8, "d12": 0.1, "d13": -4.7, "d14": -9.0, "d15": -6.4, "d16": 0.3, "d21": 1.9, "d22": 2.3, "d23": -1.4, "d24": -0.9, "d25": 1.7, "d26": 1.2, "d31": -3.5, "d32": 0.4, "d33": 2.1, "d34": 3.2, "d35": 4.1, "d36": -0.2}}, "structure": {"cell": {"a": 8.269, "b": 8.277, "c": 8.659, "alpha": 61.6, "beta": 61.64, "gamma": 60.09}, "sites": [["Cr", "1a", 0, 0, 0], ["Cr", "1a", 0.2056, 0.2193, 0.3548], ["Cr", "1a", 0.4999, 0.5048, 0.4848], ["W", "1a", 0.7135, 0.7189, 0.8424], ["P", "1a", 0.1119, 0.3837, 0.6667], ["P", "1a", 0.3144, 0.893, 0.179], ["P", "1a", 0.3807, 0.8331, 0.6654], ["P", "1a", 0.6054, 0.3181, 0.1803], ["P", "1a", 0.8281, 0.1168, 0.6691], ["P", "1a", 0.8847, 0.6114, 0.1838], ["O", "1a", 0.0205, 0.0924, 0.5092], ["O", "1a", 0.0418, 0.4052, 0.2091], ["O", "1a", 0.056, 0.2308, 0.8496], ["O", "1a", 0.0775, 0.3806, 0.5115], ["O", "1a", 0.1146, 0.964, 0.1559], ["O", "1a", 0.2333, 0.8511, 0.8501], ["O", "1a", 0.3142, 0.3746, 0.6301], ["O", "1a", 0.3354, 0.0497, 0.2034], ["O", "1a", 0.3375, 0.6965, 0.33], ["O", "1a", 0.367, 0.0261, 0.5093], ["O", "1a", 0.3748, 0.6766, 0.624], ["O", "1a", 0.3953, 0.3423, 0.2209], ["O", "1a", 0.4768, 0.8579, 0.9933], ["O", "1a", 0.5872, 0.7612, 0.687], ["O", "1a", 0.6301, 0.354, 0.3255], ["O", "1a", 0.6528, 0.4851, 0.9947], ["O", "1a", 0.6672, 0.314, 0.6353], ["O", "1a", 0.6934, 0.6276, 0.3406], ["O", "1a", 0.7511, 0.1221, 0.1586], ["O", "1a", 0.7597, 0.9565, 0.6951], ["O", "1a", 0.844, 0.6608, 0.0038], ["O", "1a", 0.857, 0.0598, 0.851], ["O", "1a", 0.9566, 0.586, 0.6981], ["O", "1a", 0.9607, 0.7611, 0.1493]], "relaxed_in": "r²SCAN+U (U = 1 eV on Cr and 3 eV on W)", "starting_structure": "a calculated one from the Materials Project"}, "ground_state": {"method": "r²SCAN+U", "program": "dft", "energy_above_hull_meV_per_atom": 28, "magnetic_order": "ferromagnetic"}, "notes_on_the_results": {"notes": ["Elastic constants, with the atoms free and no field: C₁₁ = 131, C₁₂ = 12.9, C₁₃ = 44.3, C₂₂ = 131, C₂₃ = 40.9, C₃₃ = 94.9, C₄₄ = 50.0, C₅₅ = 49.1 and C₆₆ = 61.8 GPa, among others.", "The longitudinal e is largest in size along (x, y, z) = (−0.87, −0.23, 0.42), at −0.84 C/m². Of that, −0.04 comes from the electrons with the atoms held, and −0.80 from the atoms' shifts.", "A plate's most nearly longitudinal thickness vibration has a coupling k² of up to 3.0%, with the plate's normal along (x, y, z) = (−0.85, −0.24, 0.46). Along it, the static permittivity with the cell held is 19.2, and the stiffness against stretching is 133 GPa. A shear thickness vibration's k² is up to 4.1%, with the normal along (x, y, z) = (−0.54, 0.43, 0.72). Its motion is along (x, y, z) = (0.60, 0.79, −0.08), with an e of 0.58 C/m² in size and a stiffness at zero field of 56.5 GPa. The static permittivity along that normal is 15.7.", "In a film that its substrate holds in the plane, the transverse coefficient e₃₁,f, which is the charge on its faces for a stretch in the plane, is up to 0.85 C/m² in size, with the film's normal along (x, y, z) = (−0.94, 0.00, 0.33). With that normal, e₃₁,f is +0.85 C/m² for a stretch along (x, y, z) = (0.27, 0.60, 0.75), against −0.06 for one across that. Of the +0.85, −0.01 comes from the electrons with the atoms held, and +0.86 from the atoms' shifts, to which the vibration at 57 cm⁻¹ (85% O, by kinetic energy) gives +0.46. Its square over the permittivity is too unsure to count as a result, since a small error in the forces would change that by more than a quarter.", "In size, the largest longitudinal d is 8.2 pC/N, along (x, y, z) = (−0.91, −0.22, 0.36). The largest voltage coefficient g of a plate with electrodes on its faces, which is d over the free crystal's permittivity, both along its normal, is 44.6 mV m/N, along (x, y, z) = (−0.87, −0.31, 0.38). The largest shear coefficient of any cut is 14.2 pC/N in size, with the field along (x, y, z) = (−0.60, 0.13, 0.79), and the shear in a plane that contains the field. The hydrostatic coefficient, which is the polarisation that an equal pressure on all sides gives, is 3.2 pC/N in size.", "Those oversensitive figures came out as follows: e₃₁,f²/ε 4.0 GPa.", "For comparison, the crystal was relaxed again and calculated wholly in PBEsol, with a U of 2.8 eV on Cr and 6.2 eV on W. Its volume there is 0.8% larger. Its gap on the k-mesh is then 0.37 eV. That gives a largest longitudinal e of 0.48 C/m² and d of 4.7 pC/N. That relaxation, and any run in PBEsol with phonons or Berry phases, count in this record's times, but not in its values.", "The remaining notes are on the crystal's structure and ground state.", "The crystal's relaxation began in space group R3 with 34 atoms in the primitive cell, and didn't keep that symmetry.", "In our tests on oxides of tetravalent or pentavalent Cr, so narrow a gap in r²SCAN with a U was typically a quarter of HSE06's. So it may be several times too narrow, though the only one that we could set against measurement was too wide."]}, "run_times": {"this_property": ["r²SCAN+U finite-difference Γ-point phonons with their ground state (34 atoms, 5×5×5 k-mesh, spin-polarised): 7.3 h on 16 vCPUs (Intel Xeon).", "r²SCAN+U single point with Berry-phase polarisation, 218 runs (34 atoms, spin-polarised): from 66 s (5×5×5 k-mesh) to 8.0 min (6×6×6 k-mesh) on 16 vCPUs, summing to 11 h.", "HSE06 single point (34 atoms, 3×3×3 k-mesh, spin-polarised): 71 min on 16 vCPUs (Intel Xeon).", "HSE06 DFPT permittivity and Born charges with their ground state (34 atoms, 3×3×3 k-mesh, further k-points of its own for the field's response, spin-polarised): 38 min on 32 vCPUs (Intel Xeon).", "PBEsol+U single point, 8 runs (34 atoms, spin-polarised): from 22 s (3×3×3 k-mesh) to 4.7 min (192 k-points) on 16 vCPUs (Intel Xeon), summing to 8.1 min.", "PBEsol+U search for the lowest filling of the orbitals (34 atoms, 8 k-points, spin-polarised, light settings): 8.8 min on 4 vCPUs (Intel Xeon).", "PBEsol+U relaxation, 2 runs (34 atoms, spin-polarised): 90 s (108 k-points, 2 steps) and 3.5 min (48 k-points, 10 steps) on 16 vCPUs (Intel Xeon).", "PBEsol+U single point with band energies, 2 runs (34 atoms, 108 k-points, spin-polarised): 1.9 min (bands at 7 k-points) and 7.3 min (bands at 200 k-points) on 16 vCPUs (Intel Xeon).", "PBEsol+U DFPT Γ-point phonons, permittivity and Born charges with their ground state (34 atoms, 108 k-points, further k-points of its own for the field's response, spin-polarised): 85 min on 16 vCPUs (Intel Xeon).", "PBEsol+U single point with Berry-phase polarisation, 13 runs (34 atoms, 6×6×6 k-mesh, spin-polarised): 2.5 to 4.9 min each on 16 vCPUs (Intel Xeon), summing to 50 min.", "Together these used 369 vCPU-hours."]}}